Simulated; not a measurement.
{"material": "amorphous SiO₂/largely crystalline HfO₂ with an oxide layer of Mo, at 3.6×10¹⁴ cations/cm²", "family": "thinner and thicker dipole layers between amorphous silica and largely crystalline hafnia", "design": {"dopant": "Mo", "codopant": null, "share": 50, "cations": 4}, "added_cations_1e14_per_cm2": {"Mo": 3.63}, "method": "Learned potentials made this structure. NEP89 quenched the two films, and PET-MAD relaxed them, and then, with every mass set to 25 u, melted the middle of the stack at 5000 K, held it at 3200 K for 4.5 ps, cooled it to 1400 K in 9 ps and then to 100 K, and relaxed it. r²SCAN at 500 eV (PAW, Γ point, dipole correction) then relaxed it for up to 12 steps, towards 0.12 eV/Å. Atoms tagged 0 stayed where the potentials put them, and those tagged 2 moved as one body. The undoped stacks' and crystalline oxides' values were calculated beforehand in the DFT code, with the same PAW files. A threshold shift is the vacuum step of a blank, which is the same stack with a layer of HfO₂, less this stack's. The blank's layer has as many cations as this one. What HSE06 adds to the blank is taken from a blank with eight. No cell was tested for whether bonds still join the silica to the hafnia.", "check_against_measurements": "At this dose the method failed its check. With La, Al and Y, mean shifts from the blank were 0.165 V off, where predicting no shift gives 0.166, though the three came out in the measured order. From the stack with no layer, which wasn't the check's zero, they were 0.05 V off. The measured values were interpolated or scaled from other doses, and the other elements and quantities are unchecked at this one. No measured shift was compared for Mo.", "limits": "There is no silicon channel, gate metal or fixed charge, and the layer was put at the interface by hand. The potentials have no explicit long-range electrostatics. PET-MAD's energies favour large dipoles more than r²SCAN's do, so it probably exaggerates differences between layers. The slab's free faces can set its gap. The melt's height is fixed by an assumed volume for each oxide, which the added thickness mostly repeats.", "note": "This is one small glass. Its step scatters from glass to glass by 0.6 to 1.2 V, depending on the layer, so only the mean of many is a prediction. A state's shares are as the DFT code divides it among the atoms, and another division would give other shares.", "zero_of_the_shifts": "The blank only adds HfO₂ to HfO₂, which should shift nothing, yet its vacuum step lies 0.21 ± 0.05 V from that of the stack with no layer, for an unknown cause. So the zero of these shifts is unsure by about that much, and those from the blank were mostly more negative than the measured ones. This layer's mean shift is negative from the blank and positive from the stack with no layer, so the calculation doesn't show which way it moves a threshold.", "r2SCAN": {"vacuum_step_hafnia_less_silica_eV": -1.386, "slab_gap_eV": 2.873, "highest_filled_state_shares": {"O": 0.96, "Si": 0.01, "Hf": 0.02, "Mo": 0.01}, "lowest_empty_state_shares": {"O": 0.37, "Si": 0.0, "Hf": 0.07, "Mo": 0.56}, "threshold_shift_V": 0.057, "largest_force_left_eV_per_angstrom": 0.098, "dopants": {"Mo": {"effective_coordination_number": 3.75, "oxygen_bond_angstrom": 1.769, "share_of_its_oxygens_on_Si": 0.12, "share_of_its_oxygens_on_Hf": 0.59}}, "Si_O_Si_bridges": 46, "oxygens_on_one_Si": 4, "O_O_bonds": 0}, "structure_from_the_learned_potentials": {"cell_angstrom": [10.5, 10.5, 29.0], "elements": "O Si O O Si O O O Si O O O Si Si O O Si O O Si Si Si O O O O O O O Si Si O O Si O Si Si O Si O O O O O O O Si O O Si O Si O Si O Si O O O Si O O O Si O O Si Si O O O O O O Hf O O Hf O Hf O Hf O O Hf O O O O O O Hf O O Hf Hf O O Hf O Hf O O O O O O Hf Hf Hf O Hf O Hf Hf O Hf O O O O Hf O O O Hf Hf O O Hf O O O Hf O O Hf O O O Hf O O O Mo O Mo O O O O Mo O O O O O Mo O O", "tags": "1110100111100111100000000110110111001101000010001111101001101001000010112221222212112121221121211111221121111122211211221122122112221211122212211111111111111111", "positions_angstrom": [[0.154, 8.23, 12.537], [0.362, 9.563, 11.634], [5.985, 6.202, 9.388], [5.727, 4.44, 7.553], [3.316, 9.468, 10.554], [9.86, 3.636, 6.153], [4.069, 10.345, 7.892], [7.641, 8.082, 10.95], [1.274, 1.691, 11.887], [6.844, 3.791, 9.882], [4.566, 4.839, 14.696], [3.89, 1.062, 5.55], [5.192, 7.603, 6.338], [6.889, 1.205, 12.914], [0.983, 4.501, 10.112], [3.287, 5.661, 9.298], [1.668, 5.824, 9.444], [2.062, 2.992, 5.902], [9.553, 6.292, 6.311], [6.739, 4.906, 8.711], [4.602, 10.347, 6.347], [10.162, 10.208, 6.779], [0.714, 2.523, 8.09], [4.682, 3.587, 5.465], [3.867, 2.398, 7.808], [5.937, 7.958, 13.286], [2.876, 1.836, 11.993], [0.279, 1.008, 5.982], [8.871, 2.154, 9.457], [8.543, 8.708, 9.69], [3.622, 2.554, 6.188], [1.444, 6.896, 10.634], [5.345, 1.69, 12.695], [7.217, 8.568, 12.486], [6.201, 0.14, 6.514], [4.479, 6.776, 9.181], [1.017, 6.921, 12.183], [0.775, 1.498, 10.371], [4.22, 1.172, 8.834], [3.072, 0.416, 9.781], [7.399, 4.626, 5.577], [4.439, 8.884, 5.64], [8.222, 4.952, 8.024], [5.248, 6.187, 5.543], [5.093, 1.629, 10.122], [1.017, 6.368, 8.019], [5.783, 4.693, 5.961], [9.318, 7.638, 8.647], [0.183, 5.594, 12.475], [0.101, 4.313, 11.502], [1.791, 9.26, 10.964], [4.316, 1.184, 11.582], [0.575, 0.377, 12.569], [8.778, 4.847, 6.478], [7.17, 10.175, 12.402], [7.301, 9.563, 7.017], [8.658, 9.953, 6.238], [0.632, 3.074, 12.392], [4.735, 9.949, 15.148], [10.303, 7.266, 7.403], [7.759, 2.104, 11.873], [10.142, 0.188, 8.333], [4.367, 7.405, 7.708], [8.078, 3.019, 10.598], [7.586, 9.566, 8.62], [0.325, 8.695, 6.749], [10.347, 1.604, 9.101], [0.586, 2.57, 6.474], [9.071, 4.191, 11.081], [6.732, 8.081, 6.614], [9.639, 9.578, 10.559], [4.045, 8.087, 10.083], [8.846, 9.506, 21.52], [5.346, 6.784, 21.72], [1.847, 8.258, 23.105], [0.789, 6.264, 15.788], [3.588, 1.862, 23.529], [0.093, 0.421, 21.999], [5.34, 4.254, 21.523], [0.093, 5.67, 22.006], [8.79, 5.582, 17.91], [5.348, 8.257, 23.11], [3.603, 5.476, 19.891], [9.244, 0.034, 17.713], [7.094, 0.42, 22.006], [3.651, 8.199, 19.577], [7.092, 1.859, 23.534], [7.048, 3.049, 19.273], [0.096, 9.553, 23.472], [1.844, 6.783, 21.717], [7.331, 8.231, 19.063], [8.674, 4.176, 19.41], [1.843, 1.534, 21.713], [8.377, 8.149, 13.655], [8.84, 3.006, 23.11], [1.763, 9.255, 19.367], [3.54, 0.156, 19.813], [3.844, 1.876, 16.267], [5.61, 1.088, 15.92], [6.26, 3.159, 16.284], [1.841, 3.005, 23.106], [7.1, 9.553, 23.482], [9.458, 7.84, 16.634], [0.143, 1.901, 16.194], [3.596, 7.113, 23.529], [1.676, 0.086, 17.803], [3.834, 2.973, 19.214], [5.447, 4.099, 19.447], [5.442, 8.183, 15.231], [3.623, 6.797, 18.162], [0.093, 1.858, 23.53], [3.594, 5.67, 22.004], [8.845, 6.784, 21.718], [3.327, 1.365, 18.066], [2.01, 4.151, 19.421], [8.843, 1.536, 21.717], [0.197, 6.589, 17.938], [1.873, 7.865, 17.797], [3.598, 9.556, 23.481], [0.098, 7.111, 23.534], [1.566, 2.437, 18.516], [8.839, 9.545, 19.442], [5.352, 9.504, 21.524], [5.344, 1.532, 21.72], [7.049, 5.569, 19.856], [8.847, 8.257, 23.107], [7.093, 5.669, 22.008], [0.147, 5.204, 19.755], [6.72, 6.433, 15.886], [3.593, 0.42, 22.003], [7.084, 4.302, 23.484], [1.85, 9.505, 21.52], [1.47, 8.858, 15.124], [5.34, 3.008, 23.109], [7.103, 0.075, 19.934], [0.14, 0.123, 19.917], [5.426, 9.468, 19.277], [8.835, 4.256, 21.526], [7.098, 7.11, 23.535], [1.841, 4.254, 21.523], [6.964, 6.623, 17.945], [0.086, 4.302, 23.48], [3.589, 4.305, 23.481], [7.117, 9.277, 15.926], [8.764, 8.861, 15.314], [7.064, 1.275, 14.494], [0.06, 1.327, 17.752], [5.289, 5.423, 17.917], [4.266, 10.048, 11.736], [3.681, 7.148, 15.853], [9.613, 2.615, 18.638], [6.168, 4.638, 15.231], [5.3, 8.018, 17.64], [5.265, 0.382, 17.854], [7.113, 4.365, 13.855], [1.966, 5.391, 17.898], [10.389, 8.074, 19.318], [2.018, 7.28, 15.07], [2.257, 6.903, 13.271], [9.627, 10.249, 15.008]]}, "structure_after_r2SCAN": {"cell_angstrom": [10.5, 10.5, 29.0], "elements": "O Si O O Si O O O Si O O O Si Si O O Si O O Si Si Si O O O O O O O Si Si O O Si O Si Si O Si O O O O O O O Si O O Si O Si O Si O Si O O O Si O O O Si O O Si Si O O O O O O Hf O O Hf O Hf O Hf O O Hf O O O O O O Hf O O Hf Hf O O Hf O Hf O O O O O O Hf Hf Hf O Hf O Hf Hf O Hf O O O O Hf O O O Hf Hf O O Hf O O O Hf O O Hf O O O Hf O O O Mo O Mo O O O O Mo O O O O O Mo O O", "tags": "1110100111100111100000000110110111001101000010001111101001101001000010112221222212112121221121211111221121111122211211221122122112221211122212211111111111111111", "positions_angstrom": [[0.232, 8.226, 12.573], [0.418, 9.553, 11.643], [5.987, 6.205, 9.376], [5.727, 4.44, 7.553], [3.368, 9.482, 10.567], [9.86, 3.636, 6.153], [4.069, 10.345, 7.892], [7.674, 8.09, 10.898], [1.308, 1.698, 11.877], [6.86, 3.82, 9.892], [4.981, 5.11, 14.366], [3.89, 1.062, 5.55], [5.192, 7.603, 6.338], [7.005, 1.272, 12.792], [1.079, 4.488, 10.13], [3.293, 5.672, 9.306], [1.675, 5.828, 9.427], [2.062, 2.992, 5.902], [9.553, 6.292, 6.311], [6.739, 4.906, 8.711], [4.602, 10.347, 6.347], [10.162, 10.208, 6.779], [0.714, 2.523, 8.09], [4.682, 3.587, 5.465], [3.867, 2.398, 7.808], [6.009, 8.067, 13.203], [2.916, 1.855, 11.981], [0.279, 1.008, 5.982], [8.883, 2.202, 9.394], [8.579, 8.724, 9.667], [3.622, 2.554, 6.188], [1.365, 6.937, 10.553], [5.438, 1.749, 12.682], [7.269, 8.66, 12.393], [6.201, 0.14, 6.514], [4.479, 6.776, 9.181], [1.096, 6.94, 12.134], [0.777, 1.506, 10.368], [4.22, 1.172, 8.834], [3.071, 0.405, 9.771], [7.399, 4.626, 5.577], [4.439, 8.884, 5.64], [8.222, 4.952, 8.024], [5.248, 6.187, 5.543], [5.1, 1.642, 10.113], [1.017, 6.368, 8.019], [5.783, 4.693, 5.961], [9.318, 7.638, 8.647], [0.319, 5.595, 12.495], [0.175, 4.33, 11.505], [1.864, 9.237, 11.02], [4.373, 1.224, 11.599], [0.624, 0.38, 12.55], [8.778, 4.847, 6.478], [7.195, 10.261, 12.221], [7.301, 9.563, 7.017], [8.658, 9.953, 6.238], [0.65, 3.07, 12.389], [4.995, 10.2, 15.008], [10.303, 7.266, 7.403], [7.865, 2.184, 11.795], [10.142, 0.188, 8.333], [4.367, 7.405, 7.708], [8.153, 3.106, 10.537], [7.586, 9.566, 8.62], [0.325, 8.695, 6.749], [10.347, 1.604, 9.101], [0.586, 2.57, 6.474], [9.161, 4.271, 11.003], [6.732, 8.081, 6.614], [9.703, 9.549, 10.558], [4.083, 8.098, 10.089], [9.195, 9.806, 21.295], [5.696, 7.083, 21.494], [2.197, 8.557, 22.88], [1.041, 6.571, 15.611], [3.938, 2.161, 23.304], [0.442, 0.72, 21.774], [5.689, 4.553, 21.298], [0.443, 5.969, 21.781], [9.126, 5.826, 17.7], [5.698, 8.556, 22.885], [3.942, 5.777, 19.672], [9.59, 0.298, 17.479], [7.444, 0.719, 21.781], [3.99, 8.505, 19.368], [7.442, 2.158, 23.309], [7.376, 3.344, 19.044], [0.446, 9.852, 23.247], [2.194, 7.082, 21.492], [7.654, 8.532, 18.844], [9.015, 4.438, 19.186], [2.192, 1.833, 21.488], [8.458, 8.365, 13.548], [9.19, 3.305, 22.885], [2.099, 9.55, 19.152], [3.88, 0.459, 19.603], [4.12, 2.181, 16.071], [5.868, 1.367, 15.729], [6.583, 3.429, 16.012], [2.19, 3.305, 22.881], [7.449, 9.852, 23.257], [9.675, 8.071, 16.521], [0.505, 2.127, 15.944], [3.945, 7.413, 23.304], [2.017, 0.372, 17.586], [4.169, 3.29, 18.986], [5.787, 4.407, 19.224], [5.68, 8.441, 15.159], [3.95, 7.08, 17.969], [0.442, 2.158, 23.305], [3.944, 5.97, 21.779], [9.195, 7.083, 21.493], [3.642, 1.672, 17.875], [2.35, 4.443, 19.194], [9.193, 1.836, 21.492], [0.518, 6.875, 17.747], [2.195, 8.151, 17.616], [3.948, 9.855, 23.256], [0.447, 7.41, 23.308], [1.882, 2.733, 18.305], [9.176, 9.836, 19.218], [5.701, 9.803, 21.299], [5.694, 1.832, 21.495], [7.397, 5.863, 19.637], [9.197, 8.556, 22.882], [7.443, 5.968, 21.782], [0.489, 5.492, 19.536], [7.059, 6.706, 15.689], [3.943, 0.719, 21.778], [7.433, 4.601, 23.259], [2.2, 9.804, 21.294], [1.867, 9.102, 14.853], [5.69, 3.307, 22.884], [7.448, 0.374, 19.705], [0.473, 0.433, 19.689], [5.767, 9.768, 19.059], [9.184, 4.555, 21.301], [7.447, 7.409, 23.31], [2.19, 4.554, 21.298], [7.338, 6.907, 17.736], [0.435, 4.601, 23.255], [3.939, 4.604, 23.256], [7.384, 9.566, 15.832], [8.975, 9.071, 15.174], [7.351, 1.386, 14.332], [0.393, 1.598, 17.517], [5.642, 5.728, 17.704], [4.321, 10.091, 11.734], [3.958, 7.344, 15.682], [9.924, 2.902, 18.348], [6.557, 4.918, 14.971], [5.615, 8.304, 17.43], [5.582, 0.689, 17.652], [7.56, 4.637, 13.638], [2.308, 5.676, 17.676], [10.717, 8.372, 19.121], [2.317, 7.492, 14.852], [2.449, 6.98, 13.079], [9.902, 10.407, 14.835]]}, "run_times": ["melt and quench of 2 cells with the learned potential PET-MAD, 64 runs (160 atoms): 2,015 to 5,347 s each on 4 vCPUs (AMD EPYC, Intel Xeon).", "r²SCAN relaxation, 128 runs (160 atoms): 120 to 696 s each on 16 vCPUs (AMD EPYC, Intel Xeon).", "HSE06 single point, 4 runs (160 atoms): 704 to 788 s each on 16 vCPUs (AMD EPYC, Intel Xeon)."]}